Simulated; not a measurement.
{"formula": "Cu5Sb2", "space_group": "Ibam", "property": "Mössbauer parameters", "of": {"nucleus": "121Sb"}, "method": {"name": "r²SCAN", "program": "dft", "known_error": "In our tests its isomer shifts missed 16 measured ones by 0.5 mm/s on average, and its quadrupole couplings missed 83 measured ones of various elements, three of them Sb's, by 10% in the median."}, "notes": ["The parameters are for atoms at rest. Velocities are for the γ ray of 37.13 keV. The coupling is eQVzz, for the ground level's tabulated quadrupole moment Q of −543 mb (Stone, IAEA, INDC(NDS)-0833, 2021).", "The isomer shift is against InSb, from the density at the nucleus by a straight line that is fitted to the measured shifts of 16 sites. In our tests that line put InSb itself at +0.47 mm/s, and not at zero. How well it ranks similar crystals hasn't been tested.", "Spin–orbit coupling is left out, which can move the gradients at and beside Sb. In our tests it moved some heavy elements' by next to nothing, and Bi's in Bi₂Se₃ by over half."], "caution": "Some of these results are doubtful; see the notes after them.", "structure": {"cell": {"a": 6.376, "b": 11.618, "c": 5.766}, "sites": [["Cu", "4a", 0, 0, 0.25], ["Cu", "8g", 0, 0.227, 0.25], ["Cu", "8j", 0.2246, 0.3738, 0], ["Sb", "8j", 0.2071, 0.6116, 0]], "relaxed_in": "r²SCAN", "starting_structure": "a guess, made by putting other elements into another crystal's structure, and relaxing or resizing it with learned potentials"}, "values": {"sites": {"Sb": {"isomer_shift_mm_per_s": 0.02, "quadrupole_coupling_mm_per_s": 1.18, "Vzz_1e21_V_per_m2": -2.69, "asymmetry": 0.8, "Vzz_axis": "at 38° to its shortest bond (to Cu)"}}}, "ground_state": {"method": "r²SCAN", "program": "dft", "energy_above_hull_meV_per_atom": 94, "magnetic_order": "none"}, "notes_on_the_results": {"notes": ["At Sb, a coarser mesh of k-points changes the quadrupole coupling by 0.21 mm/s.", "By Löwdin's projections, Sb's valence shell holds 1.75 s and 3.96 p electrons, of which the p orbital along the axis of Vzz holds 1.35 electrons, and the two across it 1.30 each on average. These counts move charge from anions to cations, so they compare only between sites with like neighbours, and to about 0.03 electron. In our tests an imbalance of under 0.2 electron followed the gradient poorly. In a few test crystals an s electron was worth about −19 mm/s of shift, and a p electron +1."]}, "run_times": {"this_property": ["r²SCAN single point with electric field gradients, 2 runs (14 atoms): 16 s (432 k-points) and 46 s (864 k-points) on 16 vCPUs (Intel Xeon).", "r²SCAN single point (14 atoms, 432 k-points): 28 s on 16 vCPUs (Intel Xeon).", "Together these used 24 vCPU-minutes."]}}